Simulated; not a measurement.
{"formula": "RhOsO4", "space_group": "Cmmm", "property": "magnetic ordering temperature, exchange couplings and magnons", "method": {"name": "r²SCAN linear response, with a classical Monte Carlo", "program": "The DFT code and UppASD 6.0.2"}, "notes": ["These values belong to the calculated collinear order, which may well not be the real one, and another order would have others.", "The spins are turned slightly, with all the electrons free to relax, and the energy is mapped on E = −Σ J e·e over pairs of unit vectors, so a positive J favours parallel spins.", "The model leaves out anisotropy, which can hold a collinear order against a small gain.", "The Curie–Weiss temperature is much rougher than an ordering temperature, and can have the wrong sign where couplings compete.", "A coupling's neighbours are the number of such pairs that an atom of its first site has, on average.", "The values leave out spin–orbit coupling.", "The remaining notes are on the crystal's structure and ground state.", "Without a U, r²SCAN can turn an insulating oxide or halide with moments into a metal.", "r²SCAN can give a metal moments that are too large, or that the real one lacks, and can choose the wrong order."], "caution": "Some of these results are doubtful; see the notes after them.", "structure": {"cell": {"a": 6.294, "b": 6.398, "c": 3.146}, "sites": [["Rh", "2a", 0, 0, 0], ["Os", "2c", 0.5, 0, 0.5], ["O", "4h", 0.2006, 0, 0.5], ["O", "4i", 0, 0.3129, 0]], "relaxed_in": "r²SCAN", "starting_structure": "a calculated one from the Open Quantum Materials Database"}, "values": {"neel_temperature_K": null, "mean_field_temperature_K": null, "curie_weiss_temperature_K": -51, "model_keeps_the_order": false, "magnon_bandwidth_meV": null, "mean_spins_with_what_they_induce_μB": {"Os": 0.31}, "chief_couplings": [{"pair": "Os–Os", "distance_Å": 3.15, "neighbours": 2, "spins": "opposed", "J_meV": -15.5}, {"pair": "Os–Os", "distance_Å": 4.49, "neighbours": 4, "spins": "opposed", "J_meV": 0.33}, {"pair": "Os–Os", "distance_Å": 5.48, "neighbours": 8, "spins": "parallel", "J_meV": 0.37}, {"pair": "Os–Os", "distance_Å": 6.29, "neighbours": 2, "spins": "parallel", "J_meV": 4.0}, {"pair": "Os–Os", "distance_Å": 6.29, "neighbours": 2, "spins": "parallel", "J_meV": 2.0}, {"pair": "Os–Os", "distance_Å": 7.04, "neighbours": 4, "spins": "opposed", "J_meV": 0.9}, {"pair": "Os–Os", "distance_Å": 9.44, "neighbours": 2, "spins": "opposed", "J_meV": -1.3}]}, "ground_state": {"method": "r²SCAN", "program": "dft", "energy_above_hull_meV_per_atom": 0, "magnetic_order": "antiferromagnetic"}, "notes_on_the_results": {"notes": ["The state that began with all its spins parallel has lost its moments, and lies 7.7 meV per spin above this order in r²SCAN, which is far less than parallel spins do in the model. So its spins don't follow the model, and none of these values can be relied on.", "No d or f shell in it has a moment of over 0.25 μB, so the model takes the atoms with the largest moments for its spins. Such moments needn't act as rigid spins, so its temperatures may be far off.", "An oxide or a halide without a gap is often a false metal, whose couplings can be far from the real crystal's.", "In this calculation it is a metal.", "All of one atom's couplings add up to: Os +42.1 meV. In such a sum each counts as positive where it favours this order. The model fades them out between 12 and 24 Å, and each sum is of the faded ones, though the chief couplings are given whole. In the model, parallel spins lie 28 meV per spin above this order, with the structure held.", "Cooled in UppASD, the model ends in a spiral or canted state, 2.8 meV per spin below this order. That gain is 11.8% of the cooled state's energy. In that state the Os–Os pairs at 6.29 Å that are parallel in this order have a mean cosine of +0.63, and the Os–Os pairs at 8.97 Å that are parallel in this order have a mean cosine of −0.61.", "In a classical Monte Carlo (UppASD) the cooled state orders at 90 K, against 184 K in mean field. Since that state isn't the collinear order that was calculated, neither of its temperatures is given as a value. Couplings from small turns may not hold so far from the calculated order, so they suggest only that turning some spins would lower it. Moments this small change their size as they turn, which the model leaves out, so the temperatures may be wrong by a factor of two or more.", "The response is on a k-mesh of 729 points, with a smearing of 0.1 eV.", "A metal's distant couplings converge slowly. In our test on 142 metals of up to 16 atoms, by the force theorem, a k-mesh 1.5 times as fine, with the couplings faded out by 36 Å, changed the mean-field temperature by a median 1%. It changed those stiffnesses and magnon speeds that we would give as values by a median 3%, and one in ten by over 14%, and it reversed the order's stability against small turns in 9 of the metals."]}, "run_times": {"this_property": ["r²SCAN single point (12 atoms, 108 k-points, spin-polarised, light settings): 6 s on 4 vCPUs (AMD EPYC).", "r²SCAN single point with exchange couplings (12 atoms, 9×9×9 k-mesh, spin-polarised): 10 min on 8 vCPUs (Intel Xeon).", "UppASD, classical Heisenberg Monte Carlo temperature scan with the model's ground state (2 spins and 918 couplings per cell, supercells of some thousands of spins): 7.0 min on 2 vCPUs (AMD EPYC).", "Together these used 97 vCPU-minutes."]}}